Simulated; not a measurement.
{"formula": "SrAg2GeSe2S2", "space_group": "C2", "property": "lattice thermal conductivity", "of": {"temperature_K": 300}, "method": {"name": "the phonons' Boltzmann equation with three-phonon, four-phonon and isotope scattering, and wave-like tunnelling between branches, on forces from r²SCAN", "program": "The DFT code, phono3py 4.13 and FourPhonon 1.3, with our own scripts for the force constants", "known_error": "In our tests near 300 K, some in PBEsol, crystals that were too anharmonic for this method or had imaginary modes came out at 0.3 to 4 times the measured value."}, "notes": ["Se and S are ordered here on sites with like surroundings, over which a real sample may mix them at random. The conductivity is the ordered model's. Scattering by disorder is left out, so the disordered alloy's may be several times lower, above all where it mixes unlike masses.", "Wavevectors q are in the reciprocal axes of the conventional cell.", "The remaining notes are on the crystal's structure and ground state.", "r²SCAN puts Cu's and Ag's filled d levels too high, so such a compound's gap is typically 0.6 to 1.1 eV too narrow, and can close."], "caution": "Some of these results are doubtful; see the notes after them.", "structure": {"cell": {"a": 10.481, "b": 6.945, "c": 7.131, "beta": 131.74}, "sites": [["Ag", "4c", 0.1929, 0, 0.6766], ["Sr", "2a", 0, 1.0054, 0], ["Ge", "2b", 0, 0.4947, 0.5], ["Se", "4c", 0.1655, 0.6952, 0.8589], ["S", "4c", 0.1682, 0.3133, 0.4857]], "relaxed_in": "r²SCAN", "starting_structure": "a calculated one from the Open Quantum Materials Database"}, "values": {"conductivity_W_per_m_K": null}, "ground_state": {"method": "r²SCAN", "program": "dft", "energy_above_hull_meV_per_atom": 7, "magnetic_order": "none"}, "notes_on_the_results": {"notes": ["The conductivity isn't settled, since at 300 K the calculated widths of its phonons are on average 8.9% of their frequencies, and we trust this perturbation theory only up to 8%. Without four-phonon scattering, whose calculated rates are unsure once they are so high, the mean width would be 5.1%. The fitted force constants give no imaginary phonon.", "The solution itself came to 0.48 W/(m K), as a mean over directions. That and the figures below may be far off, and count as no values. In our tests, crystals that were too anharmonic mostly came out at 0.4 to 0.9 times their measured conductivities, but CuI at 4 times. The force constants were fitted to the forces in 178 randomly displaced supercells, with Born charges found by perturbation theory with r²SCAN.", "By direction, the solution came to 0.43 W/(m K) along a, 0.62 along b and 0.40 along c.", "The heat capacity is 1.62 MJ/(m³ K). In displacements as large as classical thermal motion's, the cubic forces are 22% of the harmonic ones. The strongest bonds set that figure, which says little of a loosely held atom. Over all the modes, most of which carry little heat, the phonons' widths are on average 8.9% of their frequencies, and would be 5.1% without four-phonon scattering. Four-phonon collisions make 24% of the scattering of those that carry the heat.", "Half of the heat is carried by phonons below 28 cm⁻¹, and nine tenths below 126, in a spectrum that reaches 395 and whose widest gap runs from 289 to 368. Half is carried by free paths of over 6.0 nm, in modes that hold 0.76% of the heat capacity. Half is carried by phonons that are faster than 1.5 km/s, and half by those that live longer than 3.8 ps. These medians follow whichever modes still carry the heat, so more scattering can raise them.", "By frequency, in steps of 20 cm⁻¹ from zero, the shares of the heat are 32, 34, 8, 8, 4, 2, 3, 2, 1 and 0%, with 5% above 200. By branch, counted from the lowest at each wavevector, the first 6 carry 20, 26, 23, 3, 2 and 1%, and the other 18 together 25%.", "These are the 8 modes with the largest shares of the heat on this mesh of 1,386 wavevectors, each with its number of equivalent wavevectors, its frequency, speed and lifetime, and their joint share: branch 3 at q = (0, 1/11, 0), ×2, 19 cm⁻¹, 4.2 km/s, 16 ps, 4.2%; branch 3 at q = (1/7, 1/11, 0), ×4, 26 cm⁻¹, 3.4 km/s, 8.8 ps, 3.3%; branch 2 at q = (1/7, 0, 0), ×2, 11 cm⁻¹, 1.9 km/s, 33 ps, 2.5%; branch 2 at q = (1/7, 1/11, −1/9), ×4, 13 cm⁻¹, 1.8 km/s, 22 ps, 2.1%; branch 3 at q = (1/7, 1/11, −1/9), ×4, 26 cm⁻¹, 3.7 km/s, 4.7 ps, 2.0%; branch 1 at q = (1/7, 0, 0), ×2, 10 cm⁻¹, 1.6 km/s, 33 ps, 1.8%; branch 3 at q = (1/7, 0, 0), ×2, 19 cm⁻¹, 2.8 km/s, 9.4 ps, 1.5%; branch 1 at q = (0, 1/11, 0), ×2, 7 cm⁻¹, 1.9 km/s, 31 ps, 1.5%. The modes nearest Γ also stand for the longer waves that the mesh misses, so their shares, and those of the lowest frequencies, depend on the mesh. The four-phonon rates are sampled at random, so the lifetime and share of a mode that is scattered mostly that way can be far off.", "It would be 27% higher without four-phonon scattering, 1% higher with one isotope of each element, and the same by relaxation times. Tunnelling between modes gives 37% of it, or 0.18 W/(m K), which is left out of the shares of the heat above. Our own correction for the longest sound waves, which phono3py's mesh samples poorly, gives 8% of the conductivity. In grains of 100 nm, whose walls scatter every phonon, it is 0.45 W/(m K), or 94% as much. That includes 0.18 W/(m K) of tunnelling, which was calculated again with the walls' scattering added to the modes' widths. Of the heat in those grains, tunnelling aside, half is carried below 31 cm⁻¹ and nine tenths below 133, and the lowest three branches carry 64%. With tunnelling, the conductivity within such a grain is 0.40 W/(m K) along a, 0.57 along b and 0.38 along c. Tunnelling isn't calculated again for the mean values without four-phonon scattering and with one isotope of each element, but is held at 0.18 W/(m K).", "By the fitted force constants, the lowest optical mode at Γ is 44 cm⁻¹, moving the atoms mostly along a, with 51% of its kinetic energy on Ag, 26% on Se and 18% on Sr; and the lowest mode of the waves that double the cell, at q = (1, 0, 1/2), is 30 cm⁻¹, with 72% of its kinetic energy on Ag and 14% on Se. Under 40 cm⁻¹ the fit can be off by tens of cm⁻¹, and can hide a weak instability. A mode can be low because its atoms are heavy, so these shares needn't show which atom is held most loosely.", "At 300 K its phonons are strongly damped. Heat then also shifts their frequencies, which is left out, and can change the value by a third or more.", "A separate calculation of its harmonic spectrum, by frozen waves, found no imaginary mode at its own wavevectors."]}, "run_times": {"this_property": ["Drawing of randomly displaced supercells: 2 s on 4 vCPUs (Intel Xeon).", "r²SCAN single point, 110 runs: from 8 s (40 atoms, 9 k-points) to 20 s (40 atoms, 16 k-points) on 16 vCPUs (AMD EPYC), summing to 22 min.", "r²SCAN single point, 72 runs: from 15 s (24 atoms, 9 k-points) to 33 s (32 atoms, 9 k-points) on 4 vCPUs (AMD EPYC), summing to 29 min.", "r²SCAN DFPT permittivity and Born charges with their ground state (8 atoms, 192 k-points, 726-point k-mesh for the density and further k-points of its own for the field's response): 2.6 min on 16 vCPUs (AMD EPYC).", "phono3py and FourPhonon, phonon Boltzmann transport with three-phonon scattering and randomly sampled four-phonon processes, after a fit of force constants to given forces (8 atoms, 1,386 three-phonon q-points): 7.9 min on 16 vCPUs (AMD EPYC).", "Together these used 11 vCPU-hours."]}}